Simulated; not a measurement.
{"formula": "Na2Ti2As2O", "space_group": "I4/mmm", "property": "sound speeds, the Debye temperature, and rough estimates of the thermal conductivity", "method": {"name": "Christoffel's equation for sound, starting from the crystal as relaxed in AM05", "program": "VASP 6.6.1", "run_in": "AM05", "by_quantity": ["Debye temperature, longitudinal speed of sound, transverse speed of sound: AM05, from the elastic constants"], "in_general": "The elastic constants, from strained cells in the ground state's own method, give the speeds and the Debye temperature. Cahill's model gives the conductivity of a glass, and Slack's formula a rough one for the crystal, with no scattering calculated and the anharmonicity guessed from Poisson's ratio. In our test on 51 measured crystals, with r²SCAN's elastic constants, Slack's was typically off by a factor of 2.6, either way. The ground state's own program gives the stresses. Our own scripts fit the elastic constants to them, and apply the published formulas."}, "structure": {"cell": {"a": 4.024, "c": 15.305}, "sites": [["Na", "4e", 0, 0, 0.1815], ["Ti", "4c", 0, 0.5, 0], ["As", "4e", 0, 0, 0.3833], ["O", "2a", 0, 0, 0]], "relaxed_in": "AM05", "starting_structure": "a calculated one from the Materials Project"}, "values": {"longitudinal_sound_speed_of_a_polycrystal_in_km/s": 5.2, "shear_sound_speed_of_a_polycrystal_in_km/s": 2.9, "Debye_mean_of_the_sound_speeds_in_km/s": 3.18, "highest_sound_speed_in_any_direction_in_km/s": 6.35, "lowest_sound_speed_in_any_direction_in_km/s": 2.55, "acoustic_impedance_of_a_polycrystal_in_MRayl": 21.5, "Debye_temperature_from_the_elastic_constants_in_K": 363, "least_lattice_thermal_conductivity_at_300_K_by_Cahill's_model_in_W/(m_K)": 0.82, "lattice_thermal_conductivity_at_300_K_by_Slack's_formula_in_W/(m_K)": null}, "notes_on_the_results": {"notes": ["Sound, from the elastic constants by VASP's AM05: in a polycrystal 5.20 km/s lengthwise and 2.90 in shear, from a bulk modulus of 65.3 GPa, a shear modulus of 34.7 GPa and a density of 4.12 g/cm³. Its acoustic impedance is 21.5 MRayl.", "The three waves' speeds in km/s are 6.12, 3.34 and 2.55 along a; 4.26, 2.55 and 2.55 along c. Over all directions they range from 2.55 to 6.35.", "Debye temperature: 363 K, from a mean speed of 3.18 km/s, which is over the single crystal's directions and weights the slowest waves most.", "Cahill's model gives 0.82 W/(m K) at 300 K for the conductivity that its lattice would have as a glass, which is roughly the least that it could have.", "In AM05 it is a metal, whose electrons carry and scatter heat, so Slack's estimate is left out."]}, "run_times": {"this_calculation": ["The learned potential PET-OMat, finite-difference Hessian to precondition DFT's relaxation, 4 runs (7 atoms): 12 to 14 s each on 4 vCPUs (AMD EPYC), summing to 51 s.", "VASP, AM05 relaxation in a fixed cell for the elastic constants, 4 runs (7 atoms, 17×17×17 k-mesh): from 40 min to 78 min (both of those: 3 steps) on 16 vCPUs, summing to 3.4 h.", "Together these used 55 vCPU-hours."]}}